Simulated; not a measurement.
{"formula": "La6Co2Sb", "space_group": "Immm", "property": "relaxed structure and formation energy", "method": {"name": "r²SCAN", "program": "dft", "known_error": "On alloys and other crystals with few anions or none in our tests, it missed measured formation enthalpies by 0.05 eV per atom and volumes by 1.5% on average. Its competing phases and elements may have used any of our builds. Put on one zero, their energies agreed within 0.13 meV per atom in nine of ten, but about one magnetic run in fifty ended in another state."}, "notes": ["DFT took every step of the relaxation. No distortion of lower symmetry was looked for, except any that an order of spins or orbitals brings, so the crystal may be unstable against one.", "The values with spin–orbit coupling rest on a further run, with no atom moved. All the others leave it out.", "The hull is built from a list of measured and predicted phases of these elements, in the same method. Most of those were relaxed by a learned potential and then loosely by DFT, which in a few left the potential's cell as it was.", "In our tests the cohesive energies of 22 transition metals missed by 0.4 eV per atom on average, and a compound carries its elements' errors in proportion.", "The states at the Fermi level are averaged over about 0.1 eV.", "A label such as La1 counts that element's sites, in the structure's order.", "The formation energy is relative to double hcp La, ferromagnetic fcc Co (lower in r²SCAN than its usual form) and rhombohedral Sb.", "Our list of phases has no other structure of this formula, so none was compared.", "r²SCAN puts the magnetic metals Cr, Fe and Co too low in energy beside many of their compounds, so one that has been made can seem unstable, most of all where that element is among its competing phases. In our tests, the formation energies of CoSb, Co₂P, Zr₂Co, HfCo₂, FeGe, FeSi and Cr₃Si lay about 0.1 to 0.2 eV per atom above measured ones, but those of Pt's alloys with Cr or Fe (CrPt₃, FePt, FePt₃ and Fe₃Pt) lay about as far below."], "values": {"formation_energy_eV_per_atom": -0.278, "energy_above_hull_meV_per_atom": 127, "cohesive_energy_eV_per_atom": 4.23, "band_gap_eV": 0.0, "states_at_fermi_level_per_eV_per_atom": 0.83, "unenhanced_sommerfeld_coefficient_mJ_per_K2_per_mol_of_atoms": 1.95, "density_g_per_cm3": 6.7, "volume_Å3_per_atom": 29.54, "magnetic_order": "none", "formation_energy_with_spin_orbit_eV_per_atom": -0.279, "band_gap_with_spin_orbit_eV": 0.0, "states_at_fermi_level_with_spin_orbit_per_eV_per_atom": 0.82, "dimensions_of_bonding": 3, "is_polar": false, "nearest_neighbours_Å": {"La–Co": 2.57, "La–Sb": 3.21}, "neighbours": {"La1": "2 Co at 2.57 and 3.48 Å, 2 Sb at 3.21 and 3.96 Å and 8 La at 3.53 to 3.99 Å", "La2": "3 Co (2 at 2.98 and 1 at 3.50 Å, the nearest two 56° apart), 2 Sb at 3.42 and 4.00 Å and 8 La at 3.58 to 3.90 Å", "La3": "3 Co (1 at 2.69 and 2 at 2.98 Å), 1 Sb at 3.39 Å and 8 La at 3.53 to 3.99 Å", "Co1": "8 La (2 at 2.69, 4 at 2.98 and 2 at 3.48 Å) and 1 Co at 2.82 Å", "Co2": "8 La (2 at 2.57, 4 at 2.98 and 2 at 3.50 Å, the nearest two 109° apart) and 1 Co at 3.07 Å", "Sb1": "12 La (4 at 3.39, 4 at 3.96 and 4 at 4.00 Å) [distorted icosahedron]", "Sb2": "8 La (4 at 3.21 and 4 at 3.42 Å)"}, "shortest_distances_of_other_pairs_Å": {"Co–Sb": 3.93}, "lowest_mixture_of_other_formulas": [{"formula": "La5CoSb2", "space_group": "Pbam", "share_of_atoms": 0.444, "formation_energy_eV_per_atom": -0.841, "structure_is_by_analogy": true}, {"formula": "La4Co", "space_group": "I4_1/amd", "share_of_atoms": 0.37, "formation_energy_eV_per_atom": -0.05, "structure_is_from": "Alexandria"}, {"formula": "LaCo", "space_group": "P6_3/mmc", "share_of_atoms": 0.185, "formation_energy_eV_per_atom": -0.07, "structure_is_from": "our own calculations"}], "energy_above_that_mixture_meV_per_atom": 127, "lower_form_from_a_second_start": {"space_group": "Immm", "cell": {"a": 9.484, "b": 10.259, "c": 11.027}, "sites": [["La", "8l", 0, 0.2039, 0.2783], ["La", "8m", 0.2929, 0, 0.3211], ["La", "8n", 0.1917, 0.1745, 0], ["Co", "4g", 0, 0.3889, 0], ["Co", "4i", 0, 0, 0.1355], ["Sb", "2b", 0, 0.5, 0.5], ["Sb", "2c", 0.5, 0.5, 0]]}}, "structure": {"cell": {"a": 9.336, "b": 10.431, "c": 10.923}, "sites": [["La", "8l", 0, 0.2005, 0.277], ["La", "8m", 0.3053, 0, 0.3262], ["La", "8n", 0.1927, 0.1734, 0], ["Co", "4g", 0, 0.3646, 0], ["Co", "4i", 0, 0, 0.1404], ["Sb", "2b", 0, 0.5, 0.5], ["Sb", "2c", 0.5, 0.5, 0]], "relaxed_in": "r²SCAN", "before_relaxation": {"source": "a calculated one from the Alexandria database", "space_group": "Immm", "cell": {"a": 9.366, "b": 10.539, "c": 10.728}, "sites": [["La", "8l", 0, 0.2083, 0.2835], ["La", "8m", 0.3029, 0, 0.3238], ["La", "8n", 0.1914, 0.1728, 0], ["Co", "4g", 0, 0.3694, 0], ["Co", "4i", 0, 0, 0.1374], ["Sb", "2b", 0, 0.5, 0.5], ["Sb", "2c", 0.5, 0.5, 0]]}}, "notes_on_the_results": {"notes": ["Started from a learned potential's guess instead, DFT relaxes the crystal into another form, with space group Immm and 29.80 Å³ per atom, which is 5 meV per atom lower, and which the energy above the hull doesn't count. That form is antiferromagnetic, with moments of up to 1.06 μB within atomic spheres.", "Neighbours in that form: La1 has 1 Co at 2.62 Å, 2 Sb at 3.22 and 3.90 Å and 8 La at 3.51 to 4.01 Å [1 more Co at 3.61 Å]. La2 has 3 Co (2 at 3.01 and 1 at 3.45 Å, the nearest two 45° apart), 2 Sb at 3.41 and 4.05 Å and 8 La at 3.51 to 3.95 Å. La3 has 3 Co (1 at 2.85 and 2 at 2.96 Å), 1 Sb at 3.43 Å and 10 La at 3.58 to 4.08 Å. Co1 has 1 Co at 2.28 Å and 6 La (2 at 2.85 and 4 at 3.01 Å). Co2 has 8 La (2 at 2.62, 4 at 2.96 and 2 at 3.45 Å, the nearest two 106° apart) and 1 Co at 2.99 Å. Sb1 has 12 La (4 at 3.43, 4 at 3.90 and 4 at 4.05 Å) [distorted icosahedron]. Sb2 has 8 La (4 at 3.22 and 4 at 3.41 Å).", "The other values and the later notes are of the crystal, and not of that form.", "No lower state came from starting with parallel or opposed spins."]}, "run_times": {"relaxation_and_ground_state": ["The learned potential PET-OMat, first guess at the structure, which DFT may not use (18 atoms): 7 s on 4 vCPUs (Intel Xeon).", "r²SCAN single point, 2 runs (18 atoms, 3×3×3 k-mesh, spin-polarised): 5.3 to 7.8 min each on 4 vCPUs (Intel Xeon).", "r²SCAN single point (36 atoms, 48 k-points, spin-polarised, light settings): 4.2 min on 16 vCPUs (Intel Xeon).", "r²SCAN relaxation, 3 runs (18 atoms): from 21 s (3×3×3 k-mesh, 7 steps) to 3.6 min (96 k-points, spin-polarised, 8 steps) on 16 vCPUs (Intel Xeon), summing to 4.4 min.", "r²SCAN single point, 23 runs: from 14 s (18 atoms, 96 k-points, light settings) to 10 min (72 atoms, 32 k-points, spin-polarised, light settings) on 16 vCPUs, summing to 43 min.", "r²SCAN single point, 2 runs (18 atoms, 96 k-points, light settings): 67 to 73 s each on 4 vCPUs (Intel Xeon).", "r²SCAN single point with band energies (18 atoms, 96 k-points, bands at 90 k-points): 72 s on 16 vCPUs (Intel Xeon).", "r²SCAN single point with density of states (18 atoms, 45 k-points, 360-point k-mesh for the density of states): 55 s on 16 vCPUs (Intel Xeon).", "r²SCAN+SOC single point with density of states (18 atoms, 45 k-points, 360-point k-mesh for the density of states): 2.4 min on 16 vCPUs (Intel Xeon).", "Together these used 16 vCPU-hours."]}}